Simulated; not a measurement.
{"formula": "Cs2LiVI6", "space_group": "C2/m", "property": "magnetic ground state among collinear orders", "method": {"name": "r²SCAN+U+rVV10 (U = 1 eV on V)", "program": "dft", "known_error": "On oxides and halides with a U in our tests, it told rightly whether a magnet has a net moment or is an antiferromagnet in 158 of 184, missed measured ordered moments by 0.3 μB on average, and gave an order to 10 of 11 that really have none. Its competing phases and elements may have used any of our builds. Put on one zero, their energies agreed within 0.13 meV per atom in nine of ten, but about one magnetic run in fifty ended in another state."}, "notes": ["The moments are spins alone, and a site's is that within a sphere whose radius is about 0.4 of its atom's shortest bond.", "The values with spin–orbit coupling rest on a further run, with no atom moved and the spins started along c. All the others leave it out.", "In our tests on five chlorides and bromides, the gap in r²SCAN with a U was up to 1.5 eV too narrow.", "With a U, an order of the d orbitals can distort a crystal far more than it really does."], "caution": "Some of these results are doubtful; see the notes after them.", "structure": {"cell": {"a": 13.95, "b": 8.061, "c": 6.843, "beta": 90.46}, "sites": [["Cs", "4i", 0.3318, 0, 0.2548], ["Li", "2a", 0, 0, 0], ["V", "2c", 0, 0, 0.5], ["I", "4i", 0.1638, 0, 0.7393], ["I", "8j", 0.081, 0.2457, 0.2661]], "relaxed_in": "r²SCAN+U+rVV10 (U = 1 eV on V)", "starting_structure": "a calculated one, made by putting other elements into a structure from the Materials Project or the Crystallography Open Database and relaxing it with the learned potential PET-OMat"}, "values": {"magnetic_order": "antiferromagnetic", "kind_of_order_is_decided_in_this_method": true, "net_moment_μB_per_formula_unit": 0.0, "site_moments_μB": {"V": [2.0, -2.0]}, "with_spin_orbit": {"sizes_of_spin_moments_μB": {"V": 2.01}}, "without_it_on_the_same_k_points": {"sizes_of_spin_moments_μB": {"V": 2.0}}, "list_of_orders": [{"order": "the ground state's order (spins opposed in all of the V–V pairs at 6.84 Å and half at 8.06 Å)", "energy_meV_per_magnetic_atom": -1.4}, {"order": "spins opposed in all of the V–V pairs at 6.84 Å and all at 8.06 Å", "energy_meV_per_magnetic_atom": -1.2}, {"order": "spins opposed in all of the V–V pairs at 6.84 Å and none at 8.06 Å", "energy_meV_per_magnetic_atom": -0.8}, {"order": "spins opposed in none of the V–V pairs at 6.84 Å and half at 8.06 Å", "energy_meV_per_magnetic_atom": -0.6}, {"order": "parallel spins", "energy_meV_per_magnetic_atom": 0}]}, "ground_state": {"method": "r²SCAN+U+rVV10", "program": "dft", "energy_above_hull_meV_per_atom": 0}, "notes_on_the_results": {"notes": ["By their coarse meshes of k-points, the list's energies can be several meV off.", "The crystal's relaxation began in space group P-3m1 with 10 atoms in the primitive cell, and didn't keep that symmetry.", "Spins are opposed in all of the V–V pairs at 6.84 Å and in 2/3 at 8.06 Å. The spins form alternating (−1 1 1) layers, 4.9 Å apart. With its spins parallel, the net moment is 2.00 μB per formula unit, which counts the spin outside the spheres too.", "This is the lowest state found from seven collinear starts. The list's distances and energies, per V, are from rougher runs with fewer k-points, on the structure relaxed from parallel spins. With the full k-points, and relaxed only where that promised a gain, this state lies 1.4 meV per V below parallel spins. Relaxing this order promised next to no gain, so its structure is the one to which the parallel start relaxed. The list leaves out further states, from −0.4 up.", "The electrons with a U may settle in several states, and this is the lowest that a search found in this cell. The orbitals with a U have less symmetry than the starting structure, and the atoms were free to follow. A run that starts from free atoms' orbitals, with high parallel spins, ends instead in a metal. That lies 33 meV per atom above the lowest state that a search of the orbitals finds, with both on a starting guess that a learned potential had relaxed and DFT hadn't."]}}